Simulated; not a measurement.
{"formula": "Ba3SiN3H", "space_group": "Cmce", "property": "electric field gradients and quadrupole couplings", "method": {"name": "r²SCAN", "program": "dft", "known_error": "In our tests on 74 crystals, 83 quadrupole couplings of various elements lay typically 10% from the measured ones, and within 25% four times in five, though small ones can be far off."}, "notes": ["The gradients are for atoms at rest. Vzz is the tensor's principal value of largest size. A coupling is the size of eQVzz/h, for the isotope's tabulated quadrupole moment Q (Stone, IAEA, INDC(NDS)-0833, 2021). A site's number counts its element's sites in the structure's order.", "Our tests had no ²H, and no ¹⁴N in a molecule. Where water or a CH₃, NH₃ or NH₄ group turns, a measured coupling is an average, and can be far smaller.", "The remaining notes are on the crystal's structure and ground state.", "The gap in r²SCAN is typically 20 to 30% too narrow, by our tests."], "caution": "Some of these results are doubtful; see the notes after them.", "values": {"sites": {"Ba1": {"Vzz_1e21_V_per_m2": -12.6, "asymmetry": 0.54, "isotope": "137Ba", "quadrupole_coupling_size_MHz": 72.0, "highest_NQR_line_MHz": 37.7}, "Ba2": {"Vzz_1e21_V_per_m2": -19.0, "asymmetry": 0.53, "isotope": "137Ba", "quadrupole_coupling_size_MHz": 109, "highest_NQR_line_MHz": 56.8}, "Ba3": {"Vzz_1e21_V_per_m2": 16.8, "asymmetry": 0.02, "isotope": "137Ba", "quadrupole_coupling_size_MHz": 95.9, "highest_NQR_line_MHz": 47.9}, "Si": {"Vzz_1e21_V_per_m2": -2.07, "asymmetry": 0.63}, "N1": {"Vzz_1e21_V_per_m2": -1.86, "asymmetry": 0.92, "Vzz_axis": "at 86° to its shortest bond (to Si)", "isotope": "14N", "quadrupole_coupling_size_MHz": 0.917, "highest_NQR_line_MHz": 0.899}, "N2": {"Vzz_1e21_V_per_m2": -1.64, "asymmetry": 0.19, "Vzz_axis": "at 82° to its shortest bond (to Si)", "isotope": "14N", "quadrupole_coupling_size_MHz": 0.81, "highest_NQR_line_MHz": 0.646}, "N3": {"Vzz_1e21_V_per_m2": -0.96, "asymmetry": 0.54, "Vzz_axis": "at 87° to its shortest bond (to Si)", "isotope": "14N", "quadrupole_coupling_size_MHz": 0.472, "highest_NQR_line_MHz": 0.418}, "H": {"Vzz_1e21_V_per_m2": -0.062, "asymmetry": 0.87, "isotope": "2H", "quadrupole_coupling_size_MHz": 0.0043, "highest_NQR_line_MHz": 0.0041}}}, "structure": {"cell": {"a": 5.649, "b": 11.815, "c": 18.027}, "sites": [["Ba", "8f", 0, 0.0621, 0.136], ["Ba", "8f", 0, 0.14, 0.5247], ["Ba", "8f", 0, 0.2466, 0.8179], ["Si", "8f", 0, 0.0629, 0.6932], ["N", "8e", 0.25, 0.4639, 0.25], ["N", "8f", 0, 0.0272, 0.3844], ["N", "8f", 0, 0.2082, 0.6663], ["H", "8f", 0, 0.1361, 0.9701]], "relaxed_in": "r²SCAN", "starting_structure": "a guess, made by putting other elements into another crystal's structure, and relaxing or resizing it with learned potentials"}, "ground_state": {"method": "r²SCAN", "program": "dft", "energy_above_hull_meV_per_atom": 0, "magnetic_order": "none"}, "notes_on_the_results": {"notes": ["By Löwdin's projections, N1's p orbital along the axis of Vzz holds 1.54 electrons, and the two across it 1.46 each on average; N2's p orbital along the axis of Vzz holds 1.49 electrons, and the two across it 1.43 each on average; N3's p orbital along the axis of Vzz holds 1.47 electrons, and the two across it 1.43 each on average. These counts move charge from anions to cations, so they compare only between sites with like neighbours, and to about 0.03 electron. In our tests an imbalance of under 0.2 electron followed the gradient poorly.", "Where the asymmetry is near 1, Vzz's sign and axis say little."]}, "run_times": {"this_property": ["r²SCAN single point with electric field gradients (32 atoms, 80 k-points): 17 s on 16 vCPUs (Intel Xeon).", "r²SCAN single point (32 atoms, 80 k-points): 30 s on 16 vCPUs (Intel Xeon).", "Together these used 13 vCPU-minutes."]}}